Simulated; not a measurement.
{"formula": "C14H10Cl2N4", "space_group": "C2/c", "property": "relaxed structure and formation energy", "method": {"name": "r²SCAN+rVV10", "program": "dft", "known_error": "On molecular and organic crystals with hydrogen in our tests, none with a Hubbard U, it put 14 formation energies 0.1 eV per atom below their measured enthalpies, and made volumes 5% too small, on average. Its competing phases and elements may have used any of our builds. Put on one zero, their energies agreed within 0.13 meV per atom in nine of ten, but about one magnetic run in fifty ended in another state."}, "notes": ["The hull is built from a list of measured and predicted phases of these elements, in the same method. Most of those were relaxed by a learned potential and then loosely by DFT, which in a few left the potential's cell as it was.", "The formation energy leaves out zero-point energy, which matters with so much hydrogen, and in our tests those of compounds rich in N–H bonds lay 0.06 to 0.19 eV per atom below their measured enthalpies.", "The cohesive energy is relative to free atoms, and not to free molecules.", "An organic compound can lie far above the hull and still keep, since its bonds change only over high barriers.", "The groups are judged by their atoms' distances, and leave out bonds to metals.", "A label such as C1 counts that element's sites, in the structure's order.", "The formation energy is relative to graphite, H₂ molecules, N₂ molecules and Cl₂ molecules.", "Our list of phases has no other structure of this formula, so none was compared.", "In a crystal of molecules, the gap in r²SCAN+rVV10 was typically 35 to 45% narrower than by G₀W₀ in our tests."], "structure": {"cell": {"a": 16.114, "b": 9.038, "c": 10.43, "beta": 123.24}, "sites": [["C", "8f", 0.0973, 0.0067, 0.3333], ["C", "8f", 0.0909, 0.4504, 0.9504], ["C", "8f", 0.1284, 0.4428, 0.3995], ["C", "8f", 0.1549, 0.355, 0.0687], ["C", "8f", 0.2042, 0.0223, 0.9103], ["C", "8f", 0.2299, 0.4309, 0.4677], ["C", "8f", 0.2435, 0.1305, 0.8624], ["H", "8f", 0.0116, 0.4383, 0.8967], ["H", "8f", 0.0768, 0.0291, 0.1219], ["H", "8f", 0.0794, 0.3676, 0.3074], ["H", "8f", 0.126, 0.2685, 0.1058], ["H", "8f", 0.2395, 0.1517, 0.5703], ["N", "8f", 0.0447, 0.0522, 0.1811], ["N", "8f", 0.0558, 0.0022, 0.4086], ["Cl", "8f", 0.1649, 0.2547, 0.7198]], "relaxed_in": "r²SCAN+rVV10", "before_relaxation": {"source": "a measured one from the Crystallography Open Database", "space_group": "C2/c", "cell": {"a": 16.002, "b": 9.412, "c": 10.575, "beta": 121.66}, "sites": [["C", "8f", 0.0962, 0.0051, 0.3295], ["C", "8f", 0.0956, 0.4403, 0.9572], ["C", "8f", 0.1325, 0.4549, 0.4113], ["C", "8f", 0.1571, 0.3507, 0.0704], ["C", "8f", 0.2025, 0.0248, 0.9027], ["C", "8f", 0.2325, 0.4384, 0.4798], ["C", "8f", 0.2412, 0.1321, 0.8587], ["H", "8f", 0.025, 0.432, 0.907], ["H", "8f", 0.0749, 0.03, 0.134], ["H", "8f", 0.088, 0.391, 0.33], ["H", "8f", 0.138, 0.28, 0.102], ["H", "8f", 0.2407, 0.137, 0.552], ["N", "8f", 0.0453, 0.0501, 0.1815], ["N", "8f", 0.0546, 0.0009, 0.4042], ["Cl", "8f", 0.164, 0.2487, 0.7192]]}}, "values": {"formation_energy_eV_per_atom": 0.045, "energy_above_hull_meV_per_atom": 366, "cohesive_energy_eV_per_atom": 5.06, "band_gap_eV": 2.55, "gap_is_direct": false, "least_direct_gap_eV": 2.61, "density_g_per_cm3": 1.6, "volume_Å3_per_atom": 10.59, "magnetic_order": "none", "covalent_groups_of_non_metals_per_formula_unit": {"C14H10Cl2N4": 1}, "dimensions_of_bonding": 0, "is_polar": false, "nearest_neighbours_Å": {"H–N": 1.02, "C–H": 1.08, "C–N": 1.28, "C–C": 1.39, "C–Cl": 1.74}, "neighbours": {"C1": "2 N at 1.28 and 1.39 Å and 1 C at 1.47 Å", "C2, C3, C4 and C6": "1 H at 1.08 Å and 2 C at 1.39 to 1.40 Å (C–C–C 119 to 121°)", "C5": "3 C (2 at 1.40 and 1 at 1.47 Å)", "C7": "2 C at 1.39 and 1.40 Å (121° apart) and 1 Cl at 1.74 Å", "H1, H3, H4 and H5": "1 C at 1.08 Å", "H2": "1 N at 1.02 Å, facing 1 N at 2.08 Å (N–H···N 147°)", "N1": "1 H at 1.02 Å, 1 C at 1.39 Å and 1 N at 1.43 Å (C–N–N 115°)", "N2": "1 C at 1.28 Å and 1 N at 1.43 Å (C–N–N 112°)", "Cl": "1 C at 1.74 Å"}, "lowest_mixture_of_other_formulas": [{"formula": "C", "share_of_atoms": 0.433}, {"formula": "NH4Cl", "space_group": "P-43m", "share_of_atoms": 0.4, "formation_energy_eV_per_atom": -0.706, "structure_is_from": "the Materials Project"}, {"formula": "C3H6N6", "space_group": "P2_1/c", "share_of_atoms": 0.167, "formation_energy_eV_per_atom": -0.23}], "energy_above_that_mixture_meV_per_atom": 366}, "measured": ["Measured at an unlisted temperature: a = 16.002 Å, b = 9.412 Å, c = 10.575 Å and β = 121.66° (Zachara et al., Acta Crystallographica C, 2004; COD 2013845). The relaxed volume is 6.3% smaller. In the measured cell, the relaxed fractional coordinates put every atom but H within 0.16 Å of its measured place, and every H within 0.30 Å. A measured place of H is often rough, above all where it was found with X-rays, which hardly see H and put it too near the atom that it is bonded to."], "notes_on_the_results": {"notes": ["DFT reaches this structure both by itself and after a learned potential has taken the relaxation's first steps. No distortion of lower symmetry was looked for, except any that an order of spins or orbitals brings, so the crystal may be unstable against one.", "Its volume ends 6% smaller than in the measured structure from which it began. The calculation leaves out thermal and zero-point expansion.", "The strongest bonds, judged by their lengths, form separate C₁₄H₁₀N₄Cl₂ groups, and the shortest contact between those is H–N at 2.08 Å. Between atoms other than H it is N–N at 2.98 Å.", "No moments survive from a start with parallel spins.", "The band gap is indirect, from Γ to the zone-boundary point k = (1, 0, 0). The least direct gap lies at Γ. Here k is in the reciprocal axes of the conventional cell."]}, "run_times": {"relaxation_and_ground_state": ["The learned potential PET-MAD, first guess at the structure, which DFT may not use (60 atoms): 19 s on 4 vCPUs (Intel Xeon).", "r²SCAN+rVV10 single point, 2 runs (60 atoms, 16 k-points, spin-polarised): 15 to 25 s each on 16 vCPUs (Intel Xeon).", "r²SCAN+rVV10 relaxation, 5 runs (60 atoms): from 8 s (16 k-points, 2 steps) to 29 s (16 k-points, 13 steps) on 16 vCPUs (AMD EPYC), summing to 92 s.", "r²SCAN+rVV10 single point with band energies, 2 runs (60 atoms, 16 k-points): 14 s (bands at 10 k-points) and 18 s (bands at 46 k-points) on 16 vCPUs (AMD EPYC).", "Together these used 45 vCPU-minutes."]}}